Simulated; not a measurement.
{"formula": "PtCu4Au", "space_group": "Pmmm", "property": "electric field gradients and quadrupole couplings", "method": {"name": "r²SCAN", "program": "dft", "known_error": "These runs use's own PAW data, which differ from the ground state's."}, "notes": ["The gradients are for atoms at rest. Vzz is the tensor's principal value of largest size. A coupling is the size of eQVzz/h, for the isotope's tabulated quadrupole moment Q (Stone, IAEA, INDC(NDS)-0833, 2021). A site's number counts its element's sites in the structure's order.", "Spin–orbit coupling is left out, which can move the gradients at and beside Pt and Au. In our tests it moved some heavy elements' by next to nothing, and Bi's in Bi₂Se₃ by over half.", "At Pt, Cu1 and Cu2, a coarser mesh of k-points may change the gradient by up to a quarter, or by 0.04 × 10²¹ V/m² where it is small.", "We haven't compared a gradient at Pt with measurement, so the known error doesn't cover it."], "caution": "Some of these results are doubtful; see the notes after them.", "values": {"sites": {"Pt": {"Vzz_1e21_V_per_m2": -11.6, "asymmetry": 0.58}, "Cu1": {"Vzz_1e21_V_per_m2": -1.25, "asymmetry": 0.51, "isotope": "63Cu", "quadrupole_coupling_size_MHz": 6.67, "highest_NQR_line_MHz": 3.48}, "Cu2": {"Vzz_1e21_V_per_m2": -1.04, "asymmetry": 0.05, "isotope": "63Cu", "quadrupole_coupling_size_MHz": 5.55, "highest_NQR_line_MHz": 2.78}, "Au": {"Vzz_1e21_V_per_m2": -8.21, "asymmetry": 0.93, "Vzz_axis": "along a (towards a neighbouring Au)", "isotope": "197Au", "quadrupole_coupling_size_MHz": 109, "highest_NQR_line_MHz": 61.6}}}, "structure": {"cell": {"a": 2.752, "b": 3.565, "c": 8.086}, "sites": [["Pt", "1a", 0, 0, 0], ["Cu", "2q", 0, 0, 0.3213], ["Cu", "2t", 0.5, 0.5, 0.1663], ["Au", "1h", 0.5, 0.5, 0.5]], "relaxed_in": "r²SCAN", "starting_structure": "a calculated one from the Alexandria database"}, "ground_state": {"method": "r²SCAN", "program": "dft", "energy_above_hull_meV_per_atom": 30, "magnetic_order": "none"}, "notes_on_the_results": {"notes": ["By Löwdin's projections in the DFT code, Au's d orbitals hold 9.75 electrons, and dxy + dx²−y² − (dxz + dyz)/2 − dz² is +0.02, with z along the axis of Vzz. These counts move charge from anions to cations, so they compare only between sites with like neighbours, and to about 0.03 electron. A positive imbalance makes Vzz more positive, but uneven p orbitals, which aren't counted, often outweigh it.", "The gradient at Pt is what is left of large parts that cancel.", "The gradient at Au is less sure than the known error says. Those of linear gold(I) were 11 to 38% too small, and those of square-planar gold(III) up to 1.9 mm/s off, most of all where the measured one is near zero.", "Where the asymmetry is near 1, Vzz's sign and axis say little."]}, "run_times": {"this_property": ["r²SCAN single point with electric field gradients (6 atoms, 4,704 k-points): 63 s on 4 vCPUs (Intel Xeon).", "r²SCAN single point with electric field gradients on a coarser k-mesh as a check (6 atoms, 2,340 k-points): 26 s on 4 vCPUs (Intel Xeon).", "r²SCAN single point (6 atoms, 1,040 k-points): 28 s on 4 vCPUs (AMD EPYC).", "Together these used 7.8 vCPU-minutes."]}}